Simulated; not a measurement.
{"formula": "ScAu2", "space_group": "I4/mmm", "property": "relaxed structure and ground state", "method": {"name": "optB88-vdW", "program": "VASP 6.6.1", "in_general": "The crystal is relaxed with density functional theory in VASP, a plane-wave PAW code, using optB88-vdW, a nonlocal van der Waals functional, with spin. DFT starts from a learned potential's guess (PET-MAD or PET-OMat) where that lies near the starting structure, and from the starting structure too where the guess goes far. A few collinear magnetic orders are tried wherever a moment survives, and the relaxation keeps the starting symmetry unless such an order lowers it. All this is at 0 K, for perfectly ordered crystals, without zero-point energy, spin–orbit coupling or a Hubbard U. VASP gives the energies, forces and stresses, and our own optimiser moves the atoms and the cell, with the stress corrected for the finite cutoff."}, "structure": {"cell": {"a": 3.562, "c": 8.793}, "sites": [["Sc", "2a", 0, 0, 0], ["Au", "4e", 0, 0, 0.3373]], "relaxed_in": "optB88-vdW", "starting_structure": "a calculated one from the Materials Project", "before_relaxation": {"space_group": "I4/mmm", "cell": {"a": 3.544, "c": 8.777}, "sites": [["Sc", "2a", 0, 0, 0], ["Au", "4e", 0, 0, 0.3369]]}}, "values": {"volume_Å3_per_atom": 18.6, "density_g_per_cm3": 13.06, "formation_energy_eV_per_atom": -0.884, "band_gap_eV": 0.0, "magnetic_order": "none"}, "notes_on_the_results": {"notes": ["Relaxed ScAu₂: space group I4/mmm, 3 atoms in the primitive cell, 18.60 Å³ per atom, 13.06 g/cm³", "Neighbours: Sc has 10 Au (8 at 2.90 and 2 at 2.97 Å) and 4 Sc at 3.56 Å. Au has 5 Au (1 at 2.86 and 4 at 2.95 Å) and 5 Sc (4 at 2.90 and 1 at 2.97 Å).", "Formation energy: −0.884 eV per atom, from hcp Sc (space group P6_3/mmc) and fcc Au (space group Fm-3m).", "Magnetism: no moments. No lower state came from starting with parallel spins.", "Band gap (optB88-vdW): none, so it is a metal. The density of states at the Fermi level, averaged over about 0.1 eV, is 0.37 per eV per atom."]}, "run_times": {"this_calculation": ["VASP, optB88-vdW single point, 3 runs (3 atoms, light settings): from 24 s (400 k-points) to 47 s (400 k-points, spin-polarised) on 16 vCPUs (AMD EPYC), summing to 1.7 min.", "The learned potential PET-OMat, finite-difference Hessian to precondition DFT's relaxation, 2 runs (3 atoms): 7 to 8 s each on 4 vCPUs (AMD EPYC).", "VASP, optB88-vdW relaxation, 2 runs (3 atoms, 3 steps): 1.9 min (400 k-points) and 2.2 min (1,944 k-points) on 16 vCPUs (AMD EPYC).", "VASP, optB88-vdW single point with band energies (3 atoms, 864 k-points, bands at 184 k-points): 60 s on 16 vCPUs (AMD EPYC).", "Together these used 1.8 vCPU-hours."]}}